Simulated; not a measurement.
{"formula": "PdAuGe2", "space_group": "P2_1/m", "property": "electric field gradients and quadrupole couplings", "method": {"name": "r²SCAN", "program": "our DFT code", "known_error": "These runs use's own PAW data, which differ from the ground state's."}, "notes": ["The gradients are for atoms at rest. Vzz is the tensor's principal value of largest size. A coupling is the size of eQVzz/h, for the isotope's tabulated quadrupole moment Q (Stone, IAEA, INDC(NDS)-0833, 2021). A site's number counts its element's sites in the structure's order.", "Spin–orbit coupling is left out, which can move the gradients at and beside Au. In our tests it moved some heavy elements' by next to nothing, and Bi's in Bi₂Se₃ by over half."], "caution": "Some of these results are doubtful; see the notes after them.", "structure": {"cell": {"a": 5.707, "b": 3.378, "c": 7.428, "beta": 102.05}, "sites": [["Pd", "2e", -0.0441, 0.25, 0.3308], ["Au", "2e", 0.7853, 0.25, 0.8978], ["Ge", "2e", 0.3202, 0.25, 0.8493], ["Ge", "2e", 0.6755, 0.25, 0.5423]], "relaxed_in": "r²SCAN", "starting_structure": "a calculated one from the Alexandria database"}, "values": {"sites": {"Pd": {"Vzz_1e21_V_per_m2": 2.47, "asymmetry": 0.57, "isotope": "105Pd", "quadrupole_coupling_size_MHz": 39.5, "highest_NQR_line_MHz": 11.2}, "Au": {"Vzz_1e21_V_per_m2": 7.46, "asymmetry": 0.63, "Vzz_axis": "along b", "isotope": "197Au", "quadrupole_coupling_size_MHz": 98.7, "highest_NQR_line_MHz": 52.5}, "Ge1": {"Vzz_1e21_V_per_m2": 5.33, "asymmetry": 0.83, "isotope": "73Ge", "quadrupole_coupling_size_MHz": 25.2, "highest_NQR_line_MHz": 3.96}, "Ge2": {"Vzz_1e21_V_per_m2": -9.02, "asymmetry": 0.6, "isotope": "73Ge", "quadrupole_coupling_size_MHz": 42.7, "highest_NQR_line_MHz": 6.91}}}, "ground_state": {"method": "r²SCAN", "program": "our DFT code", "energy_above_hull_meV_per_atom": 121, "magnetic_order": "none"}, "notes_on_the_results": {"notes": ["By Löwdin's projections in our DFT code, Au's d orbitals hold 9.60 electrons, and dxy + dx²−y² − (dxz + dyz)/2 − dz² is −0.07, with z along the axis of Vzz. These counts move charge from anions to cations, so they compare only between sites with like neighbours, and to about 0.03 electron. A positive imbalance makes Vzz more positive, but uneven p orbitals, which aren't counted, often outweigh it.", "The gradient at Pd is what is left of large parts that cancel. In our repeats of gradients over 0.3 × 10²¹ V/m² that passed our other checks, our DFT code's and VASP's sizes differed by over a quarter at 3 of 36 sites of Pd.", "The gradient at Au is less sure than the known error says. Those of linear gold(I) were 11 to 38% too small, and those of square-planar gold(III) up to 1.9 mm/s off, most of all where the measured one is near zero.", "At Pd, Ge1 and Ge2, a coarser mesh of k-points may change the gradient by up to a quarter, or by 0.04 × 10²¹ V/m² where it is small.", "Where the asymmetry is near 1, Vzz's sign and axis say little.", "The remaining notes are on the crystal's structure and ground state.", "The crystal's relaxation moved far from the starting structure.", "Another structure of this formula, one built by analogy with a form of PdAuSn₂, in space group P-3m1, lies 28 meV per atom below the crystal."]}, "run_times": {"this_property": ["Our DFT code, r²SCAN single point with electric field gradients (8 atoms, 2,720 k-points): 40 s on 16 vCPUs (Intel Xeon).", "Our DFT code, r²SCAN single point with electric field gradients on a coarser k-mesh as a check (8 atoms, 1,320 k-points): 1.8 min on 4 vCPUs (Intel Xeon).", "Our DFT code, r²SCAN single point (8 atoms, 600 k-points): 24 s on 16 vCPUs (Intel Xeon).", "Together these used 24 vCPU-minutes."]}}